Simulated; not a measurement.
{"formula": "LaYAu2Si2", "space_group": "P-3m1", "property": "Mössbauer parameters", "of": {"nucleus": "197Au"}, "method": {"name": "r²SCAN", "program": "dft", "known_error": "Those of linear gold(I) were 11 to 38% too small, and those of square-planar gold(III) up to 1.9 mm/s off, most of all where the measured one is near zero."}, "notes": ["Spin–orbit coupling is left out, which can move the gradients at and beside Au. In our tests it moved some heavy elements' by next to nothing, and Bi's in Bi₂Se₃ by over half.", "The line was fitted to shifts from −1.47 to +2.45 mm/s, so one outside that range may be further off."], "structure": {"cell": {"a": 4.317, "c": 8.164}, "sites": [["La", "1a", 0, 0, 0], ["Y", "1b", 0, 0, 0.5], ["Au", "2d", "1/3", "2/3", 0.2717], ["Si", "2d", "1/3", "2/3", 0.7428]], "relaxed_in": "r²SCAN", "starting_structure": "a calculated one from the Open Quantum Materials Database"}, "values": {"sites": {"Au": {"isomer_shift_mm_per_s": null, "quadrupole_splitting_mm_per_s": 4.56, "Vzz_1e21_V_per_m2": 43.0, "asymmetry": 0, "Vzz_axis": "along c"}}}, "ground_state": {"method": "r²SCAN", "program": "dft", "energy_above_hull_meV_per_atom": 0, "magnetic_order": "none"}, "notes_on_the_results": {"notes": ["The parameters are for atoms at rest. Velocities are for the γ ray of 77.3 keV. The splitting has the sign of eQVzz, for the ground level's tabulated quadrupole moment Q of +547 mb (Stone, IAEA, INDC(NDS)-0833, 2021).", "At Au the isomer shift comes out as +4.63 mm/s.", "By Löwdin's projections in the DFT code, Au's d orbitals hold 9.53 electrons, and dxy + dx²−y² − (dxz + dyz)/2 − dz² is −0.08, with z along the axis of Vzz. These counts move charge from anions to cations, so they compare only between sites with like neighbours, and to about 0.03 electron. A positive imbalance makes Vzz more positive, but uneven p orbitals, which aren't counted, often outweigh it.", "The isomer shift is against a source in Pt, from the density at the nucleus by a straight line that is fitted to the measured shifts of 12 sites. It misses those by nearly a fifth of their range, so the shift isn't given as a value."]}, "run_times": {"this_property": ["r²SCAN single point with electric field gradients (6 atoms, 3,630 k-points): 1.7 min on 4 vCPUs (Intel Xeon).", "r²SCAN single point with electric field gradients on a coarser k-mesh as a check (6 atoms, 1,800 k-points): 28 s on 4 vCPUs (Intel Xeon).", "r²SCAN single point (6 atoms, 882 k-points): 18 s on 4 vCPUs (AMD EPYC).", "Together these used 10 vCPU-minutes."]}}